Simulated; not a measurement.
{"fragment": "N", "formula": "N", "covered_by": "C2H5*, 5 in the cell, or 4.9 a nm²", "face": "Ru(0001)", "about": "Part of a network of reactions for the thermal atomic layer deposition of Ru on itself. The slab was cut from the crystal at rev-vdW-DF2's lattice (a = 2.711, c = 4.276 Å), and is 6.4 Å thick, with its lowest 50% of atoms held. In rev-vdW-DF2's tests of this slab with Cl, CO and an adatom, a finer k-mesh than the energies' moved an energy of adsorption by up to 0.01 eV (0.5%), a wider cell (where the site was the same) by 0.01 eV (0.6%), and more held layers by 0.07 eV (3.3%), where the percentages are of those energies' mean size.", "method": "Plane-wave PAW DFT in our DFT code. rev-vdW-DF2 made the structures and vibrations, from starts that learned potentials proposed, and r²SCAN+rVV10, optB88-vdW and RPBE are single points on those structures. optB88-vdW is close kin to rev-vdW-DF2, so their agreement shows little. RPBE has no dispersion, so it binds large fragments too weakly, to the slab and to each other. A star marks what is adsorbed. Energies are electronic, with no zero-point energy unless they say so. PET-MAD ran with D3 dispersion. The slab is Ru64, with its lowest 32 atoms held, in a cell of 1.02 nm² by 22.5 Å, with a dipole correction. Its k-mesh is 2×2 shifted for structures and 3×3 shifted for energies, which are extrapolated from a Gaussian smearing of 0.2 eV. Each energy had a search for lower electronic states. rev-vdW-DF2's also tested for a magnet, and the other methods have spin only where it found one. In a bond or a structure the slab's atoms are marked (s) and the layer's (l), and z is from the slab's highest atom under the layer alone. Atoms count as bonded within 1.22 times the sum of their covalent radii plus 0.1 Å, and hollows of different stacking aren't told apart. Wavenumbers are with the slab held still, so by the reduced mass the stretch of a bond to one of its atoms is too low, by up to about half where that atom is much the lighter. The layer is held still too, so the stretch of a heavy atom's bond to one of its light atoms can be several times too low. The layer's copies are spectators, and whatever the equation names is added to them. Every structure has that same count, which stay whole on the slab but are arranged anew, and its energy is taken against the layer alone, as its own search arranged it, which needn't be the lowest way. What is added can squeeze the spectators into the rest of a small cell, which can cost more than on a wide face at this coverage. Only a metal atom that is added, bare or in a complex, may bond to spectators, and not if one of its ligands is their like. Any other bond to one counts as another species, and so as another step. Whether such a layer would form, or last at a process's temperature, isn't tested here.", "the_layer_alone_in_rev-vdW-DF2": {"copies_by_their_bonds": {"C to 3 Ru; H to 1 Ru": 2, "C to 2 Ru": 1, "C to 3 Ru; H to 1 Ru (×2)": 1, "C to 1 Ru": 1}}, "known_errors": ["Against 9 binding energies of H, O and small molecules on Ru, Rh and Ir, derived from measurements, the mean absolute error was 0.33 eV (29% of the mean size) in rev-vdW-DF2, 0.49 (43%) in r²SCAN+rVV10, 0.33 (29%) in optB88-vdW and 0.29 (25%) in RPBE. In rev-vdW-DF2, all of them were too strong. RPBE's error is mostly that of NH₃ and two alkanes, which it binds too weakly or not at all. In rev-vdW-DF2, 7 differences between them of over 0.2 eV (0.61 on average) were 25% off, and 100% had the right sign. So rev-vdW-DF2 missed our pass mark (0.2 eV and 25%, with differences under 50% off and 85% right in sign). Trends between faces are barely tested. No measured case had a halogen, a precursor or a large ligand, or was on Mo or a compound.", "That check is of clean faces. Among spectators only two values were checked, water's binding among O on Ru and CO's barrier to burning among O on Rh (with 0.44 of a layer, against the measured 0.5), and the mean absolute error was 0.18 eV (20% of the mean size) in rev-vdW-DF2, 0.33 (37%) in r²SCAN+rVV10, 0.18 (21%) in optB88-vdW and 0.27 (30%) in RPBE. These are too few for a pass.", "A lower arrangement may exist. A fragment that is no step's reactant has seldom had such a start.", "Of 161 random states and tops on covered faces, a search twice as long from another seed found one lower by over 0.1 eV for 29 (18%), by 1.12 eV at most, and only a higher one for 25. It found one for 1 of the 2 that had none.", "In 14 random cases with no spin in the narrower cells, VASP's r²SCAN+rVV10 gave the saddles' heights over their two ends within 0.008 eV of this program's on average (1.0% of their mean size), and 0.04 eV at worst."], "search": "The learned potential PET-MAD relaxed 72 starts, and then 32 changes to the lowest. Some were set aside, as a spectator broke up (14 starts). Another learned potential relaxed the lowest again. DFT relaxed 5 of the proposed structures.", "reaction": "NH3(g) → N* + 1.5 H2(g)", "its_energy_eV": {"covered": {"rev-vdW-DF2": -0.31, "r²SCAN+rVV10": -0.3, "optB88-vdW": -0.33, "RPBE": 0.25, "range": "0.58 eV, 195% of their mean size (0.03 eV without RPBE)", "signs": "differ, but only by RPBE's"}, "clean": {"rev-vdW-DF2": -0.37, "r²SCAN+rVV10": -0.38, "optB88-vdW": -0.38, "RPBE": 0.05}}, "rise_from_the_clean_face_eV": {"rev-vdW-DF2": 0.06, "r²SCAN+rVV10": 0.08, "optB88-vdW": 0.05, "RPBE": 0.19, "range": "0.14 eV, of values near zero (0.03 eV without RPBE)", "signs": "agree"}, "in_rev-vdW-DF2": {"bonded": "N to 3 Ru", "bonded_on_the_clean_face": "N to 3 Ru", "bonds_to_the_slab_Å": {"N1–Ru(s)": [1.88, 1.95, 1.96]}, "bader_charge_e": -0.87, "work_function_eV": {"the_layer_alone": 3.69, "with_it": 3.81}, "wavenumbers_cm-1": "470 493 552", "to_the_nearest_spectators_Å": ["N1–H(l) 2.91", "N1–C(l) 2.95", "N1–C(l) 3.09"], "structure_Å": "N1 0.00 0.00 1.04; Ru(s) -1.48 -0.84 0.08; Ru(s) -0.04 1.56 -0.01; Ru(s) 1.41 -0.89 0.04; H(l) -0.25 -2.49 2.52; C(l) -2.72 -0.74 1.90; C(l) 2.15 -0.96 3.05"}, "run_times": ["a search for a fragment's layers with the learned potential PET-MAD (141 atoms): 2,943 s on 16 vCPUs (AMD EPYC).", "anneals by molecular dynamics, and relaxations with a learned potential, and not DFT (99 atoms): 108 s on one shared H100.", "relaxations with a learned potential, and not DFT, 2 runs (99 to 100 atoms): 2 s each on one shared H100.", "rev-vdW-DF2 relaxation of a slab in our DFT code, 10 runs (99 to 100 atoms): 84 to 201 s each on 16 vCPUs (AMD EPYC, Intel Xeon).", "rev-vdW-DF2 single point on a slab in our DFT code, with a search for lower electronic states, 4 runs (99 to 100 atoms): 37 to 710 s each on 16 vCPUs (AMD EPYC, Intel Xeon).", "a search for a fragment's poses with the learned potential PET-MAD (65 atoms): 30 s on 16 vCPUs (AMD EPYC).", "a search for a fragment's poses among spectators with the learned potential PET-MAD (100 atoms): 584 s on 16 vCPUs (Intel Xeon).", "r²SCAN+rVV10 single point on a slab in our DFT code, with a search for lower electronic states, 2 runs (99 to 100 atoms): 126 to 247 s each on 16 vCPUs (AMD EPYC, Intel Xeon).", "optB88-vdW single point on a slab in our DFT code, with a search for lower electronic states, 2 runs (99 to 100 atoms): 96 to 143 s each on 16 vCPUs (Intel Xeon).", "RPBE single point on a slab in our DFT code, with a search for lower electronic states, 2 runs (99 to 100 atoms): 36 to 62 s each on 16 vCPUs (AMD EPYC, Intel Xeon).", "rev-vdW-DF2 force constants of an adsorbate by finite differences in our DFT code (100 atoms): 115 s on 16 vCPUs (AMD EPYC)."]}